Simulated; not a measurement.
{"material": "amorphous SiO₂/largely crystalline HfO₂ with an oxide layer of 50% P and 50% Y", "family": "dipole layers between amorphous silica and largely crystalline hafnia", "design": {"dopant": "P", "codopant": "Y", "share": 50}, "added_cations_1e14_per_cm2": {"P": 3.63, "Y": 3.63}, "method": "Learned potentials made this structure. NEP89 quenched the two films, and PET-MAD relaxed them, and then, with every mass set to 25 u, melted the middle of the stack at 5000 K, held it at 3200 K for 4.5 ps, cooled it to 1400 K in 9 ps and then to 100 K, and relaxed it. r²SCAN at 500 eV (PAW, Γ point, dipole correction) then relaxed it for up to 12 steps, towards 0.12 eV/Å. Atoms tagged 0 stayed where the potentials put them, and those tagged 2 moved as one body. A threshold shift is the vacuum step of a blank, which is the same stack with a layer of HfO₂, less this stack's. In trials with P alone, no chain of bonds joined the silica to the hafnia in 3 of 16 cells. The shift of such a cell is that of two separate faces with the oxide between them, and not of a bonded gate stack.", "check_against_measurements": "This method missed its check: for six elements, differences between mean shifts were 0.32 V off, where 0.25 was allowed and predicting no change gives 0.44. That supports a large change's direction, and not its size. The other quantities are unchecked. No measured shift was compared for P. Measured with Y alone, in other stacks: −0.14 V for 0.1 nm of its oxide, and −0.22 V for 0.7 nm (Zheng et al., IEEE Transactions on Electron Devices, 2022).", "limits": "There is no silicon channel, gate metal or fixed charge, and the layer was put at the interface by hand. The potentials have no explicit long-range electrostatics. PET-MAD's energies favour large dipoles more than r²SCAN's do, so it probably exaggerates differences between layers. The slab's free faces can set its gap.", "note": "This is one small glass. Its step scatters by about 0.8 V from glass to glass, so only the mean of many is a prediction. A state's shares are as the DFT code divides it among the atoms, and another division would give other shares.", "caution": "Some of these results are doubtful; see the notes after them.", "zero_of_the_shifts": "The blank only adds HfO₂ to HfO₂, which should shift nothing, yet its vacuum step lies 0.26 ± 0.05 V from that of the stack with no layer, for an unknown cause. So the zero of these shifts is unsure by about that much, and those from the blank were mostly more negative than the measured ones.", "threshold_shift_of_all_cells_V": {"mean": -0.352, "standard_error": 0.103, "cells": 126, "mean_from_the_stack_with_no_layer": -0.091}, "r2SCAN": {"vacuum_step_hafnia_less_silica_eV": -1.29, "slab_gap_eV": 4.386, "highest_filled_state_shares": {"Si": 0.0, "O": 0.92, "Hf": 0.05, "Y": 0.03, "P": 0.0}, "lowest_empty_state_shares": {"Si": 0.0, "O": 0.4, "Hf": 0.6, "Y": 0.0, "P": 0.0}, "threshold_shift_V": -0.326, "largest_force_left_eV_per_angstrom": 0.097, "dopants": {"P": {"effective_coordination_number": 3.91, "oxygen_bond_angstrom": 1.54, "share_of_its_oxygens_on_Si": 0.0, "share_of_its_oxygens_on_Hf": 0.47}, "Y": {"effective_coordination_number": 4.93, "oxygen_bond_angstrom": 2.243, "share_of_its_oxygens_on_Si": 0.15, "share_of_its_oxygens_on_Hf": 0.5}}, "Si_O_Si_bridges": 47, "oxygens_on_one_Si": 2, "O_O_bonds": 0}, "structure_from_the_learned_potentials": {"cell_angstrom": [10.5, 10.5, 30.0], "elements": "Si O Si O O O O O O Si O O O O Si Si O Si O Si O O O O Si O Si Si O O Si O O Si Si Si O O O Si O Si O O O Si Si Si Si O O O O O O O O O O O Si Si O O Si O O Si O O O O Hf O O O O O O O O O O O Hf Hf Hf O Hf O O O O O Hf Hf O O Hf O Hf O O O Hf O O O O Hf Hf O O Hf O O O O Hf Hf O O Hf Hf O O Hf O O Hf O O O Hf Hf O O O Hf O Hf O Hf O O Y Y O O O O O O O O O P O O O P P O O P Y Y O", "tags": "111010101100101011100001100001100000100110101101111001101110001000011100111121222112111212221112212122221211222122212111211211122111122112212222111111111111111111111111", "positions_angstrom": [[6.256, 9.76, 10.959], [10.215, 0.915, 10.368], [2.834, 8.578, 11.85], [9.895, 1.526, 6.322], [6.146, 2.639, 12.402], [2.95, 8.216, 5.6], [4.063, 8.031, 12.729], [3.954, 6.67, 9.025], [8.638, 1.913, 12.257], [9.839, 0.87, 11.97], [7.539, 0.433, 5.553], [5.524, 9.154, 5.525], [1.562, 7.533, 11.884], [8.316, 4.594, 7.965], [8.288, 8.778, 12.941], [4.426, 3.384, 8.848], [3.558, 1.857, 12.63], [7.254, 4.44, 9.166], [1.966, 1.961, 10.694], [0.412, 2.685, 6.865], [1.203, 8.597, 7.511], [1.874, 0.763, 8.489], [1.94, 2.366, 6.448], [7.508, 5.762, 10.119], [8.418, 5.879, 11.479], [10.326, 4.081, 6.3], [7.068, 9.426, 5.995], [8.041, 10.284, 8.595], [0.317, 2.795, 8.494], [5.634, 8.528, 10.115], [2.149, 1.182, 12.131], [9.375, 7.399, 7.545], [2.1, 6.208, 7.094], [9.219, 7.242, 5.928], [4.06, 9.236, 6.254], [2.875, 1.327, 7.299], [0.66, 1.361, 12.812], [3.12, 4.274, 8.519], [8.546, 5.795, 5.603], [7.604, 3.079, 11.818], [6.766, 9.341, 12.478], [1.636, 7.568, 6.321], [8.063, 7.273, 12.248], [5.764, 4.244, 8.494], [7.543, 3.191, 10.188], [4.857, 2.003, 11.648], [8.265, 1.59, 6.43], [4.265, 8.236, 9.269], [0.672, 6.885, 10.701], [4.534, 2.975, 10.404], [7.597, 10.183, 10.136], [0.289, 7.352, 5.395], [3.415, 0.221, 6.255], [10.01, 5.908, 11.255], [3.106, 8.782, 10.239], [9.588, 9.929, 8.259], [8.031, 4.558, 12.362], [5.246, 0.507, 11.1], [9.391, 9.845, 12.422], [7.849, 1.303, 8.009], [10.303, 8.498, 8.309], [2.657, 5.803, 8.569], [1.519, 5.97, 9.684], [7.112, 9.356, 7.627], [8.732, 4.411, 6.421], [4.313, 8.902, 7.806], [8.168, 8.371, 5.394], [0.917, 1.625, 9.496], [2.351, 10.082, 12.249], [10.466, 8.082, 9.854], [4.19, 2.051, 7.945], [7.878, 3.098, 5.929], [4.081, 10.003, 19.294], [4.176, 0.817, 20.965], [0.775, 6.063, 20.924], [5.27, 8.023, 15.928], [0.732, 4.351, 24.605], [2.528, 5.965, 19.026], [4.234, 4.352, 24.606], [0.733, 9.601, 24.606], [9.485, 1.942, 22.596], [4.221, 8.619, 20.788], [4.109, 3.292, 20.314], [7.734, 9.6, 24.605], [7.927, 10.296, 18.861], [4.274, 4.844, 19.022], [5.895, 7.405, 20.51], [4.235, 9.6, 24.606], [2.451, 7.425, 20.468], [5.984, 9.917, 22.786], [5.982, 1.944, 22.596], [9.485, 9.917, 22.785], [5.892, 0.645, 19.12], [7.554, 5.374, 17.156], [0.677, 4.984, 19.178], [2.483, 8.45, 24.177], [4.23, 7.16, 24.543], [0.341, 6.416, 14.955], [9.485, 3.2, 24.178], [9.727, 0.889, 18.846], [4.234, 5.785, 23.076], [7.736, 4.351, 24.606], [7.736, 7.158, 24.546], [4.235, 1.91, 24.553], [9.323, 7.612, 20.471], [2.484, 4.669, 22.787], [5.976, 5.916, 19.166], [9.373, 8.801, 18.697], [9.485, 4.664, 22.783], [5.984, 3.2, 24.179], [9.485, 8.449, 24.177], [7.783, 3.358, 20.724], [0.734, 7.158, 24.55], [4.236, 0.538, 23.08], [2.478, 7.196, 22.592], [4.197, 6.034, 20.914], [0.735, 1.91, 24.552], [2.472, 0.772, 18.94], [7.73, 4.838, 19.287], [0.781, 9.822, 18.722], [2.486, 1.948, 22.598], [7.495, 8.66, 20.316], [9.572, 2.18, 20.457], [2.484, 3.202, 24.181], [0.723, 0.874, 20.99], [2.535, 8.735, 18.851], [2.424, 2.054, 20.497], [5.985, 4.668, 22.788], [5.985, 7.193, 22.594], [6.036, 2.153, 20.484], [7.852, 0.842, 20.772], [0.845, 3.366, 20.426], [6.131, 3.327, 18.8], [7.735, 0.535, 23.079], [0.734, 5.787, 23.076], [2.372, 3.669, 18.159], [5.038, 4.776, 16.964], [7.734, 1.908, 24.548], [0.736, 0.537, 23.079], [9.393, 6.11, 19.171], [7.736, 5.784, 23.076], [9.487, 7.193, 22.594], [5.984, 8.45, 24.176], [2.485, 9.921, 22.789], [9.426, 3.579, 18.736], [9.542, 7.883, 16.414], [5.787, 7.501, 13.942], [4.895, 10.206, 17.038], [7.679, 1.077, 17.25], [0.342, 5.672, 17.228], [6.303, 5.633, 14.934], [7.218, 8.983, 17.219], [8.218, 8.458, 14.504], [5.245, 8.343, 18.512], [1.884, 4.356, 15.746], [6.864, 3.356, 15.927], [2.2, 3.065, 16.715], [3.493, 2.422, 16.306], [7.686, 6.132, 20.985], [0.651, 8.571, 20.465], [6.422, 4.83, 16.232], [0.452, 5.151, 15.768], [9.894, 4.11, 15.465], [0.96, 2.196, 16.706], [5.686, 8.868, 17.105], [9.256, 2.498, 16.839], [5.638, 1.919, 17.077], [0.484, 9.303, 16.856]]}, "structure_after_r2SCAN": {"cell_angstrom": [10.5, 10.5, 30.0], "elements": "Si O Si O O O O O O Si O O O O Si Si O Si O Si O O O O Si O Si Si O O Si O O Si Si Si O O O Si O Si O O O Si Si Si Si O O O O O O O O O O O Si Si O O Si O O Si O O O O Hf O O O O O O O O O O O Hf Hf Hf O Hf O O O O O Hf Hf O O Hf O Hf O O O Hf O O O O Hf Hf O O Hf O O O O Hf Hf O O Hf Hf O O Hf O O Hf O O O Hf Hf O O O Hf O Hf O Hf O O Y Y O O O O O O O O O P O O O P P O O P Y Y O", "tags": "111010101100101011100001100001100000100110101101111001101110001000011100111121222112111212221112212122221211222122212111211211122111122112212222111111111111111111111111", "positions_angstrom": [[6.168, 9.834, 10.861], [10.211, 0.943, 10.392], [2.64, 8.702, 11.692], [9.895, 1.526, 6.322], [6.112, 2.633, 12.401], [2.95, 8.216, 5.6], [3.922, 8.342, 12.552], [3.954, 6.67, 9.025], [8.625, 2.036, 12.269], [9.805, 0.962, 11.992], [7.539, 0.433, 5.553], [5.524, 9.154, 5.525], [1.479, 7.561, 11.84], [8.316, 4.594, 7.965], [8.162, 8.883, 12.887], [4.426, 3.384, 8.848], [3.523, 1.857, 12.622], [7.243, 4.486, 9.164], [1.93, 2.092, 10.667], [0.412, 2.685, 6.865], [1.203, 8.597, 7.511], [1.874, 0.763, 8.489], [1.94, 2.366, 6.448], [7.47, 5.828, 10.09], [8.36, 5.963, 11.469], [10.326, 4.081, 6.3], [7.068, 9.426, 5.995], [8.041, 10.284, 8.595], [0.317, 2.795, 8.494], [5.546, 8.57, 10.093], [2.073, 1.294, 12.089], [9.375, 7.399, 7.545], [2.1, 6.208, 7.094], [9.219, 7.242, 5.928], [4.06, 9.236, 6.254], [2.875, 1.327, 7.299], [0.618, 1.505, 12.819], [3.12, 4.274, 8.519], [8.546, 5.795, 5.603], [7.551, 3.16, 11.819], [6.666, 9.465, 12.372], [1.636, 7.568, 6.321], [8.121, 7.421, 12.152], [5.764, 4.244, 8.494], [7.516, 3.243, 10.193], [4.813, 2.041, 11.624], [8.265, 1.59, 6.43], [4.197, 8.243, 9.252], [0.611, 6.854, 10.678], [4.499, 3.049, 10.419], [7.557, 10.216, 10.114], [0.289, 7.352, 5.395], [3.415, 0.221, 6.255], [9.954, 5.867, 11.22], [2.955, 8.811, 10.09], [9.588, 9.929, 8.259], [7.904, 4.66, 12.352], [5.158, 0.578, 10.98], [9.299, 9.97, 12.482], [7.849, 1.303, 8.009], [10.303, 8.498, 8.309], [2.657, 5.803, 8.569], [1.502, 5.968, 9.671], [7.112, 9.356, 7.627], [8.732, 4.411, 6.421], [4.313, 8.902, 7.806], [8.168, 8.371, 5.394], [0.908, 1.639, 9.492], [2.113, 10.19, 12.036], [10.416, 8.066, 9.845], [4.19, 2.051, 7.945], [7.878, 3.098, 5.929], [3.206, 10.815, 19.005], [3.294, 1.681, 20.628], [-0.174, 6.914, 20.549], [4.416, 8.615, 15.759], [-0.162, 5.236, 24.259], [1.644, 6.75, 18.678], [3.34, 5.237, 24.259], [-0.161, 10.486, 24.26], [8.591, 2.827, 22.25], [3.343, 9.459, 20.509], [3.254, 4.13, 19.948], [6.839, 10.484, 24.259], [7.049, 11.081, 18.546], [3.396, 5.641, 18.644], [5.015, 8.22, 20.167], [3.341, 10.485, 24.26], [1.587, 8.244, 20.122], [5.09, 10.802, 22.44], [5.088, 2.829, 22.25], [8.591, 10.802, 22.439], [5.01, 1.442, 18.792], [6.701, 6.128, 16.829], [-0.196, 5.778, 18.822], [1.589, 9.335, 23.83], [3.336, 8.045, 24.197], [-0.316, 6.938, 14.485], [8.59, 4.085, 23.832], [8.838, 1.714, 18.504], [3.34, 6.67, 22.729], [6.842, 5.236, 24.26], [6.842, 8.043, 24.2], [3.341, 2.795, 24.207], [8.473, 8.421, 20.119], [1.589, 5.554, 22.441], [5.099, 6.687, 18.837], [8.511, 9.645, 18.412], [8.591, 5.549, 22.437], [5.09, 4.085, 23.833], [8.591, 9.334, 23.831], [6.912, 4.205, 20.414], [-0.16, 8.043, 24.204], [3.341, 1.423, 22.734], [1.584, 8.081, 22.246], [3.305, 6.876, 20.561], [-0.159, 2.794, 24.206], [1.598, 1.571, 18.636], [6.864, 5.641, 18.949], [-0.067, 10.634, 18.398], [1.592, 2.832, 22.252], [6.614, 9.469, 19.996], [8.69, 3.011, 20.118], [1.59, 4.087, 23.834], [-0.162, 1.737, 20.647], [1.69, 9.539, 18.546], [1.545, 2.9, 20.144], [5.091, 5.552, 22.442], [5.091, 8.078, 22.248], [5.169, 2.977, 20.14], [6.965, 1.685, 20.43], [-0.035, 4.215, 20.1], [5.331, 4.092, 18.457], [6.841, 1.42, 22.732], [-0.161, 6.672, 22.73], [1.493, 4.386, 17.86], [4.22, 5.428, 16.606], [6.84, 2.793, 24.202], [-0.159, 1.422, 22.733], [8.539, 7.005, 18.672], [6.842, 6.669, 22.73], [8.593, 8.078, 22.248], [5.09, 9.335, 23.83], [1.591, 10.806, 22.443], [8.555, 4.397, 18.414], [8.851, 8.354, 16.397], [5.439, 8.134, 13.951], [4.007, 10.888, 16.739], [6.804, 1.745, 16.89], [-0.442, 6.315, 16.811], [5.557, 6.133, 14.571], [6.317, 9.695, 16.976], [7.791, 8.69, 14.442], [4.339, 9.09, 18.282], [1.076, 4.896, 15.411], [6.124, 4.002, 15.712], [1.342, 3.68, 16.454], [2.634, 3.016, 16.091], [6.857, 6.963, 20.613], [-0.207, 9.407, 20.131], [5.628, 5.46, 15.931], [-0.319, 5.734, 15.355], [9.081, 4.722, 15.133], [0.1, 2.818, 16.482], [4.795, 9.56, 16.865], [8.382, 3.18, 16.549], [4.78, 2.605, 16.753], [-0.27, 9.892, 16.624]]}, "notes_on_the_results": {"known_limit": "The melt's height was fixed by an assumed volume for each oxide, mostly near its crystal's, so the added thickness largely repeats that input, and says little about which volumes suit a glass. Also, the blank's own HfO₂ opens about two Si–O–Si bridges a cell, and leaves about four more oxygens on one Si, so a gain in bridges against the blank needn't mean that a layer makes any. "}, "run_times": ["melt and quench of 2 cells with the learned potential PET-MAD, 64 runs (168 atoms): 2,067 to 4,628 s each on 4 vCPUs (AMD EPYC, Intel Xeon).", "r²SCAN relaxation, 128 runs (168 atoms): 126 to 1,154 s each on 16 vCPUs (AMD EPYC, Intel Xeon).", "HSE06 single point, 4 runs (168 atoms): 426 to 1,003 s each on 16 vCPUs (AMD EPYC, Intel Xeon)."]}